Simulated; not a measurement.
{"formula": "Ba2Pd6SnB", "space_group": "R-3m", "property": "Mössbauer parameters", "of": {"nucleus": "119Sn"}, "method": {"name": "r²SCAN", "program": "dft", "known_error": "In our tests its isomer shifts missed 27 measured ones by 0.12 mm/s on average, and its splittings were typically a quarter off, and too large for tin(II)."}, "notes": ["The parameters are for atoms at rest. Velocities are for the γ ray of 23.87 keV. The splitting has the sign of eQVzz, for the excited level's tabulated quadrupole moment Q of −132 mb (Stone, IAEA, INDC(NDS)-0833, 2021).", "The isomer shift is against CaSnO₃ or SnO₂, from the density at the nucleus by a straight line that is fitted to the measured shifts of 27 sites. How well it ranks similar crystals hasn't been tested.", "Spin–orbit coupling is left out, which can move the gradients at and beside Sn. In our tests it moved some heavy elements' by next to nothing, and Bi's in Bi₂Se₃ by over half."], "values": {"sites": {"Sn": {"isomer_shift_mm_per_s": 1.7, "quadrupole_splitting_mm_per_s": 1.56, "Vzz_1e21_V_per_m2": -18.8, "asymmetry": 0, "Vzz_axis": "along c"}}}, "structure": {"cell": {"a": 6.068, "c": 19.337}, "sites": [["Ba", "6c", 0, 0, 0.2758], ["Pd", "18h", 0.1577, 0.8423, 0.1116], ["Sn", "3a", 0, 0, 0], ["B", "3b", 0, 0, 0.5]], "relaxed_in": "r²SCAN", "starting_structure": "a calculated one from the Alexandria database"}, "ground_state": {"method": "r²SCAN", "program": "dft", "energy_above_hull_meV_per_atom": 38, "magnetic_order": "none"}, "notes_on_the_results": {"notes": ["By Löwdin's projections, Sn's valence shell holds 1.31 s and 2.89 p electrons, of which the p orbital along the axis of Vzz holds 1.12 electrons, and the two across it 0.88 each on average. These counts move charge from anions to cations, so they compare only between sites with like neighbours, and to about 0.03 electron. In our tests such counts followed large changes of a gradient, but not always those of about 10%. In a few test crystals an s electron was worth about +3.6 mm/s of shift, and a p electron −0.4."]}, "run_times": {"this_property": ["r²SCAN single point with electric field gradients, 2 runs (10 atoms): 15 s (11×11×11 k-mesh) and 20 s (1,960 k-points) on 16 vCPUs (AMD EPYC).", "r²SCAN single point (10 atoms, 448 k-points): 26 s on 4 vCPUs (AMD EPYC).", "Together these used 11 vCPU-minutes."]}}